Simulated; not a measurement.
{"formula": "Sr2SmCu2TaO8", "space_group": "P4/mmm", "property": "Bader charges", "method": {"name": "r²SCAN+U (U = 3 eV on Cu), with Bader's analysis of the density", "program": "our DFT code", "known_error": "In our tests on ten compounds of lanthanides with 4f in the core, our DFT code's charge on the lanthanide was 0.03 to 0.08 e higher than VASP's, and no other element's differed by more."}, "notes": ["Sites are numbered by element in the order of the structure's list, and are given only where an element's atoms differ by 0.05 e or more.", "A Bader charge is not an oxidation state: in a salt it's usually smaller, and in an alloy it also counts how the atoms share the space.", "Our own script averages the atoms' charges, and gives any maximum of the density on a bond between two like atoms of a non-metal or metalloid to those atoms.", "The values leave out spin–orbit coupling.", "The remaining notes are on the crystal's structure and ground state.", "A real form can lie above another if it is made at high pressure or temperature. DFT can also misrank two forms, as r²SCAN puts rutile above anatase, and hcp Co above bcc.", "Sm is calculated as trivalent, with its 4f electrons held in the core, so their moment and levels are left out. Its PAW file is pslibrary's, regenerated with an added f projector that was set by agreement with VASP.", "Sm's empty 4f level may really lie below the conduction band, and narrow the gap.", "VASP's runs for spin–orbit coupling didn't start from the ground state's filling of the orbitals, and with a U they may have ended in others.", "In our tests on ten oxides and oxychlorides of divalent Cu, the gap in r²SCAN with a U missed measured ones by 0.4 eV on average, and was from 1.0 too narrow to 0.4 too wide.", "The ground state's values with spin–orbit coupling are our DFT code's without it, plus the changes that VASP finds in r²SCAN+U, since our DFT code can't add it with our PAW files that hold 4f electrons in the core.", "r²SCAN+U can choose the wrong magnetic order, or give one to a crystal that really has none."], "caution": "The crystal's structure or ground state is in some doubt; see the notes after the results.", "values": {"mean_charges_e": {"Sr": 1.65, "Sm": 2.18, "Cu": 1.11, "Ta": 3.02, "O": -1.34}, "charges_of_unlike_sites_e": {"O1": -1.35, "O2": -1.38, "O3": -1.32}, "mean_basin_volumes_Å3": {"Sr": 16.7, "Sm": 14.4, "Cu": 9.6, "Ta": 8.6, "O": 12.8}}, "structure": {"cell": {"a": 3.91, "c": 11.632}, "sites": [["Sr", "2g", 0, 0, 0.2995], ["Sm", "1a", 0, 0, 0], ["Cu", "2h", 0.5, 0.5, 0.143], ["Ta", "1d", 0.5, 0.5, 0.5], ["O", "2e", 0, 0.5, 0.5], ["O", "2h", 0.5, 0.5, 0.3314], ["O", "4i", 0, 0.5, 0.1283]], "relaxed_in": "r²SCAN+U (U = 3 eV on Cu)", "starting_structure": "a calculated one from the Materials Project"}, "ground_state": {"method": "r²SCAN+U", "program": "our DFT code", "energy_above_hull_meV_per_atom": 19, "magnetic_order_without_4f_moments": "antiferromagnetic"}, "notes_on_the_results": {"notes": ["The remaining notes are on the crystal's structure and ground state.", "The crystal lies 19 meV per atom above another structure of this formula, one from the Materials Project in space group I4/mcm."]}, "run_times": {"this_property": ["Our DFT code, r²SCAN+U single point with Bader charges (28 atoms, 100 k-points, spin-polarised): 35 s on 16 vCPUs (AMD EPYC)."]}}